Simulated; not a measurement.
{"formula": "Hf4SbAs2P", "space_group": "P-6m2", "property": "Bader charges", "method": {"name": "r²SCAN, with Bader's analysis of the density", "program": "our DFT code", "known_error": "In our tests on over 100 crystals, our DFT code's and VASP's mean charges of an element differed by 0.01 e in the median, and by about 0.3 e at most, in perchlorates, where our DFT code's match a calculation with all the electrons."}, "notes": ["Sites are numbered by element in the order of the structure's list, and are given only where an element's atoms differ by 0.05 e or more.", "A Bader charge is not an oxidation state: in a salt it's usually smaller, and in an alloy it also counts how the atoms share the space.", "Our own script averages the atoms' charges, and gives any maximum of the density on a bond between two like atoms of a non-metal or metalloid to those atoms.", "Electrons between the atoms, as in an electride, count as an atom's unless the density has a maximum there.", "The values leave out spin–orbit coupling."], "structure": {"cell": {"a": 3.804, "c": 12.941}, "sites": [["Hf", "2g", 0, 0, 0.3764], ["Hf", "2h", "1/3", "2/3", 0.148], ["Sb", "1a", 0, 0, 0], ["As", "2i", "2/3", "1/3", 0.2608], ["P", "1d", "1/3", "2/3", 0.5]], "relaxed_in": "r²SCAN", "starting_structure": "a calculated one from the Open Quantum Materials Database"}, "values": {"mean_charges_e": {"Hf": 1.65, "Sb": -1.34, "As": -1.8, "P": -1.67}, "charges_of_unlike_sites_e": {"Hf1": 1.72, "Hf2": 1.58}, "mean_basin_volumes_Å3": {"Hf": 14.4, "Sb": 30.4, "As": 24.8, "P": 24.6}}, "ground_state": {"method": "r²SCAN", "program": "our DFT code", "energy_above_hull_meV_per_atom": 74, "magnetic_order": "none"}, "run_times": {"this_property": ["Our DFT code, r²SCAN single point with Bader charges (8 atoms, 676 k-points): 43 s on 4 vCPUs (Intel Xeon)."]}}